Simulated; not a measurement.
{"formula": "AgBr", "space_group": "Fm-3m", "property": "the elastic constants, and the bulk, shear and Young's moduli", "method": {"name": "small strains, starting from the crystal as relaxed in rVV10", "program": "VASP 6.6.1", "run_in": "rVV10", "as_run": ["VASP strained the relaxed crystal, in rVV10."], "in_general": "The cell is strained slightly along each independent direction, its atoms are relaxed, and the elastic constants are read from the stresses, in the ground state's own method and magnetic order. The moduli are Hill's means for a dense polycrystal at 0 K. They say how a perfect crystal gives at first, and nothing of when it yields or breaks. Our DFT code, VASP or ABINIT gives the forces and stresses, and our own scripts fit the constants to them. Outside our DFT code they also relax the atoms, and they correct VASP's stress for its cutoff."}, "notes": ["VASP strained the relaxed crystal, in rVV10."], "structure": {"cell": {"a": 5.843}, "sites": [["Ag", "4a", 0, 0, 0], ["Br", "4b", 0.5, 0.5, 0.5]], "relaxed_in": "rVV10", "starting_structure": "a measured one from the Crystallography Open Database"}, "values": {"bulk_modulus_in_GPa": 45, "shear_modulus_in_GPa": 10, "Young's_modulus_in_GPa": 28}, "notes_on_the_results": {"notes": ["Elastic constants in GPa (atoms relaxed under strains of about 1%): C₁₁ = 68.5, C₁₂ = 33.7, C₄₄ = 7.0.", "A polycrystal, by Hill's mean: bulk modulus 45.3 GPa, shear modulus 10.2 GPa, Young's modulus 28.4 GPa, Poisson's ratio 0.40."]}, "run_times": {"this_calculation": ["The learned potential PET-OMat, finite-difference Hessian to precondition DFT's relaxation, 2 runs (2 atoms): 1 s each on 4 vCPUs (AMD EPYC).", "VASP, rVV10 relaxation in a fixed cell for the elastic constants, 2 runs (2 atoms, 1,024 k-points, 1 step): 40 to 47 s each on 16 vCPUs (AMD EPYC).", "Together these used 23 vCPU-minutes."]}}